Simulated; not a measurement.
{"formula": "Ba3CeSn2O9", "space_group": "P-3m1", "property": "Mössbauer parameters", "of": {"nucleus": "119Sn"}, "method": {"name": "r²SCAN", "program": "dft", "known_error": "In our tests its isomer shifts missed 27 measured ones by 0.12 mm/s on average, and its splittings were typically a quarter off, and too large for tin(II)."}, "notes": ["The parameters are for atoms at rest. Velocities are for the γ ray of 23.87 keV. The splitting has the sign of eQVzz, for the excited level's tabulated quadrupole moment Q of −132 mb (Stone, IAEA, INDC(NDS)-0833, 2021).", "The isomer shift is against CaSnO₃ or SnO₂, from the density at the nucleus by a straight line that is fitted to the measured shifts of 27 sites. How well it ranks similar crystals hasn't been tested.", "Spin–orbit coupling is left out, which can move the gradients at and beside Ce and Sn. In our tests it moved some heavy elements' by next to nothing, and Bi's in Bi₂Se₃ by over half.", "The remaining notes are on the crystal's structure and ground state.", "The gap in r²SCAN is typically 20 to 30% too narrow, by our tests."], "structure": {"cell": {"a": 5.977, "c": 7.363}, "sites": [["Ba", "1a", 0, 0, 0], ["Ba", "2d", "1/3", "2/3", 0.3253], ["Ce", "1b", 0, 0, 0.5], ["Sn", "2d", "1/3", "2/3", 0.8406], ["O", "3e", 0.5, 0, 0], ["O", "6i", 0.1724, 0.8276, 0.6777]], "relaxed_in": "r²SCAN", "starting_structure": "a calculated one from the Alexandria database"}, "values": {"sites": {"Sn": {"isomer_shift_mm_per_s": 0.13, "quadrupole_splitting_mm_per_s": -0.08, "Vzz_1e21_V_per_m2": 0.94, "asymmetry": 0, "Vzz_axis": "along c"}}}, "ground_state": {"method": "r²SCAN", "program": "dft", "energy_above_hull_meV_per_atom": 1, "magnetic_order": "none"}, "notes_on_the_results": {"notes": ["By Löwdin's projections, Sn's valence shell holds 0.78 s and 1.52 p electrons, of which the p orbital along the axis of Vzz holds 0.50 electrons, and the two across it 0.51 each on average. These counts move charge from anions to cations, so they compare only between sites with like neighbours, and to about 0.03 electron. In our tests an imbalance of under 0.2 electron followed the gradient poorly. In a few test crystals an s electron was worth about +3.6 mm/s of shift, and a p electron −0.4."]}, "run_times": {"this_property": ["r²SCAN single point with electric field gradients (15 atoms, 240 k-points): 27 s on 4 vCPUs (Intel Xeon).", "r²SCAN single point (15 atoms, 240 k-points): 27 s on 4 vCPUs (Intel Xeon).", "Together these used 3.6 vCPU-minutes."]}}